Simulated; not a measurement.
{"formula": "Cu2SnS3", "space_group": "Cc", "property": "point defect", "of": {"defect": "interstitial H"}, "method": {"name": "r²SCAN supercell at one k-point, searched from several starting structures in PBEsol, corrected for its size, and set against HSE06's band edges", "program": "VASP 6.6.1, with our DFT code for the band edges and the permittivity, and pydefect 0.10.1 for the correction", "known_error": "Hydrogen's levels were 0.07 eV from measured ones on average in eight semiconductors; formation energies were 0.5 eV off for Schottky and Frenkel pairs, nearly all in halides, and a like calculation of neutral oxygen vacancies was 0.8 eV off; those tests had no host whose gap r²SCAN closes."}, "notes": ["Charges from +1 to −1 were calculated, in a supercell of 48 atoms whose images lie 10.2 Å apart. There, at one mean-value k-point, away from Γ, VASP relaxed twelve defect structures with PBEsol, and then, with r²SCAN, the best at each charge that the defect held. A relaxation stops, often at its first step in the second functional, once it is predicted to gain under 4 meV more in the first or 8 meV in the second, and that gain is counted. One that runs out of steps may have up to 50 meV left. The size correction (after Kumagai and Oba) uses a static permittivity of 13.9 to 14.7 by axis, from our DFT code's perturbation theory with r²SCAN. That functional gives this crystal next to no gap, so the permittivity is a rough one, from a coarse k-mesh that avoids the points of high symmetry.", "H₂ is taken as no richer than at 1000 K and 1 bar, and all else is at 0 K. Steam and hydrogen's other gaseous compounds are counted only as solids at 0 K, so in a crystal that hydrogen reduces easily the true formation energy is higher.", "Only its likeliest places were calculated, so a lower one may have been missed. Only the nearest neighbours are listed, so longer bonds may be left out.", "The values leave out spin–orbit coupling.", "The remaining notes are on the crystal's structure and ground state.", "r²SCAN puts Cu's and Ag's filled d levels too high, so such a compound's gap is typically 0.6 to 1.1 eV too narrow, and can close."], "caution": "Some of these results are doubtful; see the notes after them.", "values": {"host_band_gap_eV": 0.57, "stable_charges": [1, 0], "further_charges_may_be_stable": true, "transition_levels": [{"charges": "+1/0", "above_valence_band_eV": null, "below_conduction_band_eV": null}], "formation_energy_with_fermi_level_at_valence_band_top_eV": {"+1": 1.01, "0": null, "-1": 2.31}, "formation_energy_with_fermi_level_in_mid_gap_eV": 1.29, "growth_for_these_energies": {"favours_the_defect": "most", "chemical_potentials_from_elements_at_0_K_eV": {"H": -0.71}, "in_equilibrium_with": ["H₂ gas at 1000 K and 1 bar"]}}, "structure": {"cell": {"a": 6.642, "b": 11.502, "c": 6.665, "beta": 109.64}, "sites": [["Cu", "4a", 0, 0.0819, 0], ["Cu", "4a", 0.0098, 0.2477, 0.4995], ["Sn", "4a", 0.0211, 0.4072, 0.0168], ["S", "4a", 0.371, 0.0904, 0.1171], ["S", "4a", 0.3756, 0.2606, 0.6352], ["S", "4a", 0.4062, 0.4155, 0.1353]], "relaxed_in": "r²SCAN", "starting_structure": "a measured one from the Crystallography Open Database"}, "ground_state": {"method": "r²SCAN", "program": "our DFT code", "energy_above_hull_meV_per_atom": 19, "magnetic_order": "none"}, "notes_on_the_results": {"notes": ["Aligned by the mean electrostatic potential, HSE06's valence-band top lies 0.61 eV below r²SCAN's, and its conduction-band bottom 0.06 eV below r²SCAN's, whose gap is 0.02 eV with the supercell's settings. Since its bands meet or nearly do, r²SCAN's edges needn't be the same states as HSE06's, so whatever rests on them is rough. Unless it is said below, a deep level stays put while those edges move, so its depth changes by that edge's shift.", "The level (+1/0) isn't settled: at a charge of 0, not every starting structure settled in the search for a distortion that traps its electron. It isn't known whether the defect can turn negative.", "At a charge of +1, it has 1 S at 1.36 Å.", "At a charge of −1 it or the atoms near it can rearrange, but the best such structure that was found misses being stable by 0.16 eV where it comes nearest: it has 2 Sn at 1.92 to 1.95 Å.", "These further numbers aren't settled. By r²SCAN's own states, at +1, 0 and −1, (+1/0) lies 0.32 eV inside the conduction band.", "These numbers aren't settled, and are only for information. With the Fermi level at the valence-band top, the formation energy came out at 1.57 eV or less at a charge of 0. A bound isn't a run's energy, but that of the next charge with a weakly bound carrier added."]}, "run_times": {"this_property": ["Our DFT code, r²SCAN single point, 2 runs (12 atoms): 12 s (36 k-points) and 23 s (180 k-points) on 4 vCPUs (AMD EPYC).", "Our DFT code, HSE06 single point with band energies, 2 runs (12 atoms, 4×4×4 k-mesh): 2.0 min (bands at 4 k-points) and 2.3 min (bands at 5 k-points) on 16 vCPUs (AMD EPYC).", "Our DFT code, HSE06 single point (12 atoms, 4×4×4 k-mesh): 76 s on 16 vCPUs (AMD EPYC).", "Our DFT code, r²SCAN single point with band energies (12 atoms, 84 k-points, bands at 4 k-points): 12 s on 4 vCPUs (AMD EPYC).", "Our DFT code, r²SCAN DFPT permittivity and Born charges with their ground state (12 atoms, 36 k-points): 3.0 min on 16 vCPUs (AMD EPYC).", "Our DFT code, r²SCAN DFPT Γ-point phonons with their ground state (12 atoms, 36 k-points): 22 min on 16 vCPUs (AMD EPYC).", "pydefect, finite-size charge corrections, 12 runs: 2 to 3 s each on 4 vCPUs (AMD EPYC), summing to 26 s.", "Its runs, timed or not, include those on the perfect crystal, and any on an element, but not those behind its hull of competing phases."]}}